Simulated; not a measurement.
{"formula": "Co21Ge2B6", "space_group": "Fm-3m", "property": "surface energy and work function", "of": {"face": "(1 0 0)", "termination": "half a plane of Ge, with B at 0.30 Å beneath it as cut"}, "method": {"name": "r²SCAN on a slab", "program": "dft", "known_error": "In our r²SCAN tests on four faces of Fe and Ni, work functions were 0.25 to 1.0 eV too low, and Fe's mean surface energy matched measurement; other magnets' are untested."}, "notes": ["The slab was started in the crystal's magnetic order, and no other was tried at the face.", "The surface stress is rough: in our test on one face of a metal, it went from 0.8 to 1.9 N/m with the mesh and the thickness.", "The moments are sizes, for each element's outermost atoms, however deep those lie. Each is within a sphere whose radius is about 0.4 of its atom's shortest bond, so a change in that bond at the face changes the value by that alone.", "The cut leaves half of one plane on each side, and a face that ends in a whole plane can have very different values.", "The cut breaks 37.1 Co–Co (2.36 to 2.57 Å), 29.7 Co–Ge (2.34 to 2.85 Å) and 14.8 Co–B (2.09 Å) bonds per nm², for the two new faces together.", "The slab is bare and stoichiometric. A learned potential (PET-OMat) chose its cut and starting positions, from which r²SCAN relaxed it. A reconstruction may have been missed, and no other thickness was tried.", "The remaining notes are on the crystal's structure and ground state.", "r²SCAN puts the magnetic metals Cr, Fe and Co too low in energy beside many of their compounds, so one that has been made can seem unstable, most of all where that element is among its competing phases.", "r²SCAN can give a metal moments that are too large, or that the real one lacks, and can choose the wrong order."], "values": {"surface_energy_J_per_m2": 2.32, "work_function_eV": 4.6, "tensile_surface_stress_averaged_over_directions_N_per_m": 1.1, "outer_atoms_move_out_from_slab_middle_A": {"Ge": -0.2}, "moment_within_spheres_of_topmost_atoms_μB": {"Co": 1.93}, "their_moment_within_spheres_in_the_crystal_μB": {"Co": 1.57}}, "structure": {"cell": {"a": 10.384}, "sites": [["Co", "4a", 0, 0, 0], ["Co", "32f", 0.3802, 0.3802, 0.3802], ["Co", "48h", 0, 0.1698, 0.1698], ["Ge", "8c", 0.25, 0.25, 0.25], ["B", "24e", 0.2788, 0, 0]], "relaxed_in": "r²SCAN", "starting_structure": "a calculated one from the Materials Project", "slab": {"atoms": 58, "thickness_A": 10.4, "surface_cell": {"a": 7.34, "b": 7.34, "gamma": 90.0}}}, "ground_state": {"method": "r²SCAN", "program": "dft", "energy_above_hull_meV_per_atom": 27, "magnetic_order": "ferromagnetic"}, "notes_on_the_results": {"notes": ["Another cut of this face gives 2.3 J/m², as the mean of its two sides.", "Another cut of this face gives 2.31 J/m², as the mean of its two sides."]}, "run_times": {"this_property": ["The learned potential PET-OMat, first guess at the structure, which DFT may not use (29 atoms): 10 s on 4 vCPUs (AMD EPYC).", "The learned potential PET-OMat, screening and relaxations of candidate slabs, 3 runs (at most 96 atoms): from 45 s (1 face) to 64 s (3 faces) on 16 vCPUs, summing to 2.7 min.", "r²SCAN relaxation in a fixed cell, 2 runs (58 atoms, 25 k-points, spin-polarised, cell with vacuum, 6 steps): 1.9 min each on 16 vCPUs (AMD EPYC).", "r²SCAN relaxation in a fixed cell, 2 runs (spin-polarised, cell with vacuum): 7 s (58 atoms, 25 k-points, 5 steps) and 17 s (87 atoms, 20 k-points, 6 steps) on one H100 GPU.", "r²SCAN single point, 3 runs (spin-polarised): from 2.2 min (29 atoms, 864 k-points) to 5.7 min (87 atoms, 48 k-points, cell with vacuum) on 16 vCPUs (AMD EPYC), summing to 11 min.", "r²SCAN single point, 4 runs (spin-polarised): from 6 s (58 atoms, 64 k-points, cell with vacuum) to 10 s (29 atoms, 832 k-points) on one H100 GPU, summing to 32 s.", "r²SCAN relaxation in a fixed cell, 3 runs (58 atoms, 25 k-points, spin-polarised, cell with vacuum): from 38 s (6 steps) to 3.6 min (5 steps) on 16 vCPUs, summing to 5.6 min.", "r²SCAN single point, 3 runs (58 atoms, 64 k-points, spin-polarised, cell with vacuum): 71 s to 4.0 min each on 16 vCPUs, summing to 7.1 min.", "Together these used 8.0 vCPU-hours and 56 s of an H100.", "These runs were for 7 cuts of its faces together."]}}